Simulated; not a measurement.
{"film": "amorphous In–Ga–Zn oxide (In:Ga:Zn = 5:1:6)", "defect": "one H in an oxygen vacancy", "method": "Plane-wave PAW DFT in VASP 6.6.1, with the potentials In_d, Ga_d_GW, Zn, O and H, at 450 eV, in a periodic amorphous cell of about 72 metal atoms, made self-consistent at the one k-point (¼, ¼, ¼). Each run begins with a rough one in PBEsol, which in a charged cell gives a BRMIX warning, as it starts from neutral atoms. Every run is a single point at a structure that r²SCAN relaxed in our DFT code, in a cell that a learned potential had quenched. A defect's structure is a minimum from a search about one site. It needn't be the lowest there, nor its charge the stable one. The cell has one defect for about 100 O, and a uniform background cancels any charge. Its O are matched to the perfect film's by the least movement, which also names any vacant site, and a distance from the defect is from the nearest of that site and its H. r²SCAN and LAK are meta-GGAs, and HSE06 is a screened hybrid. A hyperfine coupling, as ESR or ENDOR sees it, is between the cell's one unpaired electron and a nucleus, with the atoms at rest, scalar relativity and no spin–orbit coupling. It has an isotropic (Fermi contact) part and a dipolar one, and its principal values include both. The core's polarisation is included for O, and left out for the metals. The nuclear g-factors are 5.586 for ¹H, −0.758 for ¹⁷O, 1.231 for ¹¹⁵In, 1.344 for ⁶⁹Ga and 0.350 for ⁶⁷Zn, from PySCF's table. An atom's spin is that within its own sphere, so the atoms' spins add up to less than one, and H's small sphere holds only about 37% of a neutral H atom's. The spread is the share of the atoms over which the spin lies, by the participation ratio of their spins' sizes. The pattern's standard deviation is that in field of all the ESR lines together, resolved splittings included, from the couplings of all the cell's In, Ga and H, taken as those isotopes, over all directions, at a g of 2 and in a much greater field. It isn't one line's width, and where one nucleus gives most of it, ESR may see separate lines. In, Ga and Zn count as bonded to O within 2.65, 2.35 and 2.5 Å, and to H within 2.45, 2.2 and 2.25, and H to O within 1.3.", "film's_making": "The film is modelled by 7 cubic, periodic and stoichiometric cells of 162 atoms, with no surface and no hydrogen of their own. A learned potential cooled each from a melt, at 10 K/ps from 1,900 to 700 K, at no pressure. 1 more of this film's cells was dropped for beginning to crystallise. r²SCAN relaxed the cells to zero pressure, though a cube keeps a shear stress of about 1 GPa, and aged them: it put a vacancy (neutral, and +2) or a proton at each O, or a hydride beside each metal atom, relaxed, undid that and relaxed again, and kept any form that was over 0.04 eV lower with no O–O or metal–metal bond. A wider search can still find lower ones. A sputtered or ALD film isn't made so, and its structure may differ.", "known_errors": "Such a form is almost never the stable one, and many sites have none. Of about 2,100, 99% lay over the mean of the two neighbouring charges in HSE06, and a neutral H atom by 1.7 to 3.2 eV. In eight small radicals in r²SCAN, each element's largest principal values were on average within 3% of those of PySCF with all electrons. In another, whose spin lies in a p orbital of O, r²SCAN's isotropic part there was 50% too large, and HSE06's 4%. At a Zn with spin in its d shell, the core's term that is left out can exceed the isotropic coupling. In six defects' cells in r²SCAN, four k-points moved the largest isotropic coupling by at most 3%, though in three the gap closed, so a larger cell, which wasn't tried, might not hold the electron so. LAK's and HSE06's values are at r²SCAN's structure, and would differ at their own. No second code has repeated a film.", "lab_check": "Against the largest principal values at ten nuclei, of interstitial Zn in ZnSe, H in CaF₂, muonium in MgO and the radicals ZnH, GaO and InO, HSE06's median miss was 5%, with eight within 30%, which passes our bars of 15% and three quarters. r²SCAN's was 5%, and LAK's 6%. But the only Ga and In among them, in GaO and InO, were 46 and 68% too small in HSE06, 30 and 44% in r²SCAN, and 10 and 12% in LAK. We found no measured coupling of a vacancy, or in a film.", "series": "Hyperfine couplings: single H atoms in oxygen vacancies in amorphous In–Ga–Zn oxide (In:Ga:Zn = 5:1:6)", "cell": {"name": "cell 3, site 73", "atoms_with_no_defect": "In30 Ga6 Zn36 O90", "side_Å": 12.78, "film's_density_g/cm³": 6.14}, "charge": "0", "hydrogen_is": "H on metal", "metals_about_the_vacant_site_in_the_perfect_film": "InGaZn", "atoms_within_4_Å_of_the_defect_or_described_below,_by_their_numbers_in_this_cell,_xyz_in_Å": "the vacant site: 1.73 -0.34 0.22; H 161: 0.00 0.00 0.00; Zn 60: 1.72 1.10 1.07; Ga 33: 3.28 -1.17 0.71; In 22: 0.71 0.15 -1.77; In 26: -1.69 -0.91 1.00; O 154: 1.54 -1.79 -1.68; O 111: 1.23 2.07 -0.79; O 99: -2.28 -0.83 -1.16; O 149: -0.49 -2.63 0.59; O 94: 2.59 -2.89 0.91; O 125: 0.55 1.45 2.54; O 126: 3.45 1.90 1.23; O 101: 4.67 -1.04 -0.50; O 74: -2.87 0.86 0.90; Zn 52: -0.11 -2.86 -1.32; O 104: 2.64 0.55 -2.71; O 153: 4.42 -0.81 2.20; Zn 57: 0.94 -3.23 1.84; O 77: -1.54 -0.21 3.05; In 3: 3.24 2.31 -1.47; O 147: -0.53 0.32 -3.50; In 20: -1.92 1.91 2.38; In 11: -0.28 3.54 -0.90; Zn 55: 2.43 -3.77 -0.92; O 127: -1.93 2.65 -1.72; In 29: -3.41 1.04 -1.14; O 107: -1.01 3.51 1.23; Zn 71: -2.08 -0.84 -3.16; In 13: 3.01 -1.53 -3.30; In 10: 4.00 3.96 1.39; In 24: 6.29 -0.73 0.81", "about_this_form": ["In r²SCAN this form's highest filled level lies over the conduction edge or within 0.3 eV of it, so in a larger cell the band may take its electrons.", "The perfect film here is a lower form of the cell, to which the search for this defect led."], "electrons": "one more than O²⁻, OH⁻, H⁻ and H₂ need", "spin's_spread": {"r²SCAN": 0.044, "LAK": 0.043, "HSE06": 0.038}, "atom_with_the_most_spin_in_its_sphere": {"r²SCAN": "Ga 33", "LAK": "Ga 33", "HSE06": "Ga 33"}, "nuclei,_which_are_any_H_and_the_atoms_with_the_most_spin_or_contact_density": [{"nucleus": "¹H of atom 161", "neighbours_(and_how_many_O_each_metal_has)": "In at 1.92 Å (4 O), In at 2.16 Å (5 O); nearest O at 2.53 and 2.68 Å", "spin_in_s,_p_and_d": {"r²SCAN": "0.018 0.000 0.000", "LAK": "0.017 0.000 0.000", "HSE06": "0.016 0.000 0.000"}, "isotropic_coupling_MHz": {"r²SCAN": 70.9, "LAK": 66.5, "HSE06": 61.3}, "principal_values_MHz": {"r²SCAN": [68.1, 69.1, 75.4], "LAK": [63.8, 64.8, 71.1], "HSE06": [58.2, 59.2, 66.6]}}, {"nucleus": "⁶⁹Ga of atom 33", "neighbours": "O at 1.85, 1.87 and 1.90 Å; nearest metal Zn at 2.78 Å", "from_the_defect_Å": 1.83, "in_the_perfect_film": "O at 1.83, 1.87, 1.87 and 1.90 Å; nearest metal In at 3.06 Å", "moved_from_there_Å": 0.21, "spin_in_s,_p_and_d": {"r²SCAN": "0.090 0.103 0.008", "LAK": "0.095 0.104 0.007", "HSE06": "0.097 0.109 0.010"}, "isotropic_coupling_MHz": {"r²SCAN": 1730, "LAK": 1820, "HSE06": 1828}, "principal_values_MHz": {"r²SCAN": [1661, 1664, 1863], "LAK": [1747, 1749, 1965], "HSE06": [1756, 1758, 1969]}}, {"nucleus": "⁶⁷Zn of atom 60", "neighbours": "O at 1.91, 1.91 and 2.15 Å; nearest metal Ga at 2.78 Å", "from_the_defect_Å": 1.67, "in_the_perfect_film": "O at 1.89, 1.90, 1.91 and 2.25 Å; nearest metal Ga at 3.11 Å", "moved_from_there_Å": 0.24, "spin_in_s,_p_and_d": {"r²SCAN": "0.027 0.041 0.018", "LAK": "0.027 0.042 0.017", "HSE06": "0.029 0.043 0.016"}, "isotropic_coupling_MHz": {"r²SCAN": 119, "LAK": 112, "HSE06": 125}, "principal_values_MHz": {"r²SCAN": [108, 113, 136], "LAK": [101, 106, 131], "HSE06": [113, 118, 142]}}, {"nucleus": "¹⁷O of atom 126", "neighbours_(and_how_many_O_each_metal_has)": "Zn at 1.91 Å (3 O), In at 2.14 Å (6 O), In at 2.20 Å (6 O)", "from_the_defect_Å": 2.99, "in_the_perfect_film": "Zn at 1.91 Å (4 O), In at 2.12 Å (6 O), In at 2.22 Å (6 O), In at 2.51 Å (6 O)", "moved_from_there_Å": 0.14, "spin_in_s,_p_and_d": {"r²SCAN": "0.006 0.062 0.000", "LAK": "0.006 0.063 0.000", "HSE06": "0.006 0.059 0.000"}, "isotropic_coupling_MHz": {"r²SCAN": -48.9, "LAK": -51.7, "HSE06": -47.8}, "principal_values_MHz": {"r²SCAN": [-36.8, -37.0, -72.8], "LAK": [-40.3, -40.6, -74.2], "HSE06": [-36.1, -36.3, -70.9]}}, {"nucleus": "¹⁷O of atom 94", "neighbours_(and_how_many_O_each_metal_has)": "Ga at 1.87 Å (3 O), Zn at 1.92 Å (4 O), Zn at 2.04 Å (5 O), In at 2.43 Å (6 O)", "from_the_defect_Å": 2.78, "in_the_perfect_film": "Ga at 1.87 Å (4 O), Zn at 1.92 Å (4 O), Zn at 2.03 Å (5 O), In at 2.33 Å (6 O)", "moved_from_there_Å": 0.13, "spin_in_s,_p_and_d": {"r²SCAN": "0.004 0.053 0.000", "LAK": "0.004 0.058 0.000", "HSE06": "0.004 0.052 0.000"}, "isotropic_coupling_MHz": {"r²SCAN": -35.1, "LAK": -37.9, "HSE06": -35.2}, "principal_values_MHz": {"r²SCAN": [-24.2, -24.4, -56.7], "LAK": [-26.7, -27.3, -59.6], "HSE06": [-24.4, -24.7, -56.6]}}, {"nucleus": "¹¹⁵In of atom 10", "neighbours": "O at 2.14, 2.14, 2.17, 2.20, 2.25 and 2.25 Å; nearest metal Zn at 2.89 Å", "from_the_defect_Å": 5.0, "in_the_perfect_film": "O at 2.12, 2.13, 2.17, 2.20, 2.21 and 2.29 Å; nearest metal Zn at 2.87 Å", "moved_from_there_Å": 0.08, "spin_in_s,_p_and_d": {"r²SCAN": "0.003 0.004 0.002", "LAK": "0.003 0.004 0.002", "HSE06": "0.003 0.004 0.002"}, "isotropic_coupling_MHz": {"r²SCAN": 101, "LAK": 94, "HSE06": 85}, "principal_values_MHz": {"r²SCAN": [95, 96, 112], "LAK": [88, 89, 105], "HSE06": [79, 80, 95]}}, {"nucleus": "¹¹⁵In of atom 24", "neighbours": "O at 2.06, 2.07, 2.11, 2.16 and 2.33 Å; nearest metal In at 3.02 Å", "from_the_defect_Å": 4.61, "in_the_perfect_film": "O at 2.06, 2.06, 2.11, 2.16 and 2.34 Å; nearest metal In at 2.99 Å", "moved_from_there_Å": 0.09, "spin_in_s,_p_and_d": {"r²SCAN": "0.002 0.000 0.000", "LAK": "0.002 -0.001 0.000", "HSE06": "0.002 0.000 0.000"}, "isotropic_coupling_MHz": {"r²SCAN": 62.2, "LAK": 46.1, "HSE06": 54.5}, "principal_values_MHz": {"r²SCAN": [61.5, 61.9, 63.2], "LAK": [45.3, 45.8, 47.2], "HSE06": [53.7, 54.2, 55.7]}}], "ESR_pattern's_standard_deviation_mT": {"whole": {"r²SCAN": 70.5, "LAK": 73.8, "HSE06": 74.0}, "without_the_nucleus_that_adds_most": {"r²SCAN": 13.5, "LAK": 11.7, "HSE06": 11.4}}, "run_times": ["r²SCAN single point with spin, and hyperfine couplings, in VASP (162 atoms): 2,085 s on 16 vCPUs (Intel Xeon).", "LAK single point with spin, and hyperfine couplings, in VASP (162 atoms): 3,520 s on 16 vCPUs (Intel Xeon).", "HSE06 single point with spin, and hyperfine couplings, in VASP (162 atoms): 3,865 s on 32 vCPUs (AMD EPYC)."]}